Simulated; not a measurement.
{"formula": "TiPt7Ge2", "space_group": "I4/mmm", "property": "electric field gradients and quadrupole couplings", "method": {"name": "r²SCAN", "program": "dft", "known_error": "These runs use's own PAW data, which differ from the ground state's."}, "notes": ["The gradients are for atoms at rest. Vzz is the tensor's principal value of largest size. A coupling is the size of eQVzz/h, for the isotope's tabulated quadrupole moment Q (Stone, IAEA, INDC(NDS)-0833, 2021). A site's number counts its element's sites in the structure's order.", "Spin–orbit coupling is left out, which can move the gradients at and beside Pt. In our tests it moved some heavy elements' by next to nothing, and Bi's in Bi₂Se₃ by over half."], "caution": "Some of these results are doubtful; see the notes after them.", "structure": {"cell": {"a": 3.976, "c": 20.233}, "sites": [["Ti", "2a", 0, 0, 0], ["Pt", "2b", 0, 0, 0.5], ["Pt", "4d", 0, 0.5, 0.25], ["Pt", "8g", 0, 0.5, 0.0951], ["Ge", "4e", 0, 0, 0.3269]], "relaxed_in": "r²SCAN", "starting_structure": "a guess, made by putting other elements into another crystal's structure, and relaxing or resizing it with learned potentials"}, "values": {"sites": {"Ti": {"Vzz_1e21_V_per_m2": -0.94, "asymmetry": 0.0, "isotope": "49Ti", "quadrupole_coupling_size_MHz": 5.61, "highest_NQR_line_MHz": 1.2}, "Pt1": {"Vzz_1e21_V_per_m2": -10.2, "asymmetry": 0.0, "Vzz_axis": "along c"}, "Pt2": {"Vzz_1e21_V_per_m2": 13.8, "asymmetry": 0.0, "Vzz_axis": "along c"}, "Pt3": {"Vzz_1e21_V_per_m2": -8.97, "asymmetry": 0.84, "Vzz_axis": "at right angles to c"}, "Ge": {"Vzz_1e21_V_per_m2": -0.21, "asymmetry": 0.0, "isotope": "73Ge", "quadrupole_coupling_size_MHz": 0.985, "highest_NQR_line_MHz": 0.164}}}, "ground_state": {"method": "r²SCAN", "program": "dft", "energy_above_hull_meV_per_atom": 0, "magnetic_order": "none"}, "notes_on_the_results": {"notes": ["By Löwdin's projections in the DFT code, Pt1's d orbitals hold 9.01 electrons, and dxy + dx²−y² − (dxz + dyz)/2 − dz² is −0.02, with z along the axis of Vzz; Pt2's d orbitals hold 9.03 electrons, and dxy + dx²−y² − (dxz + dyz)/2 − dz² is −0.02, with z along the axis of Vzz; Pt3's d orbitals hold 8.99 electrons, and dxy + dx²−y² − (dxz + dyz)/2 − dz² is +0.08, with z along the axis of Vzz. These counts move charge from anions to cations, so they compare only between sites with like neighbours, and to about 0.03 electron. A positive imbalance makes Vzz more positive, but uneven p orbitals, which aren't counted, often outweigh it.", "The gradient at Pt1, Pt2 and Pt3 is what is left of large parts that cancel.", "At Ti and Ge, a coarser mesh of k-points may change the gradient by up to a quarter, or by 0.04 × 10²¹ V/m² where it is small.", "We haven't compared a gradient at Pt1, Pt2 and Pt3 with measurement, so the known error doesn't cover it.", "Where the asymmetry is near 1, Vzz's sign and axis say little."]}, "run_times": {"this_property": ["r²SCAN single point with electric field gradients (10 atoms, 2,700 k-points): 90 s on 4 vCPUs (Intel Xeon).", "r²SCAN single point with electric field gradients on a coarser k-mesh as a check (10 atoms, 1,152 k-points): 1.7 min on 4 vCPUs (Intel Xeon).", "r²SCAN single point (10 atoms, 675 k-points): 28 s on 4 vCPUs (AMD EPYC).", "Together these used 15 vCPU-minutes."]}}